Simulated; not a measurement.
{"formula": "Sr2Ni", "space_group": "C2/m", "property": "plasma frequency and Fermi velocity", "method": {"name": "r²SCAN+rVV10", "program": "The DFT code and BoltzTraP2 26.3.1", "known_error": "In our tests on 28 metals, its plasma frequencies missed the measured ones by 13% in the median and were mostly too high, most of all in the magnets Fe and FeSn, at 1.7 and 2.6 times the measured."}, "notes": ["BoltzTraP2 interpolated the bands from 1065 irreducible k-points. The sums over the Fermi surface are at 300 K, without spin–orbit coupling. The plasma frequency is Drude's, unscreened. All electrons are taken to have one mean free path λ, which isn't calculated. Correlations that make electrons heavier are left out.", "These are the figures of the magnetic order that is given, and can change much with that order."], "caution": "The crystal's structure or ground state is in some doubt; see the notes after the results.", "values": {"plasma_frequency_eV": 1.87, "rms_fermi_velocity_1e5_m_per_s": 3.06, "resistivity_times_mean_free_path_1e-16_ohm_m2": 45.5, "lowest_plasma_frequency_eV": 1.58, "highest_plasma_frequency_eV": 2.21, "resistivity_times_mean_free_path_along_best_axis_1e-16_ohm_m2": 31.3, "resistivity_times_mean_free_path_along_worst_axis_1e-16_ohm_m2": 69.4}, "structure": {"cell": {"a": 15.787, "b": 4.163, "c": 6.798, "beta": 100.64}, "sites": [["Sr", "4i", 0.0915, 0, 0.2872], ["Sr", "4i", 0.3384, 0, 0.2039], ["Ni", "4i", 0.259, 0, 0.5705]], "relaxed_in": "r²SCAN+rVV10", "starting_structure": "a calculated one from the Alexandria database"}, "ground_state": {"method": "r²SCAN+rVV10", "program": "dft", "energy_above_hull_meV_per_atom": 34, "magnetic_order": "antiferromagnetic", "kind_of_order_is_decided_in_this_method": false}, "notes_on_the_results": {"notes": ["The plasma frequency is 2.21 eV along b, 1.78 at 16° from c and 1.58 at 16° from the normal to the bc plane, with a root mean square of 1.87. On their own k-mesh, these sums have 0.53 states per eV and atom at the Fermi level.", "The resistivity times λ is 31.3 × 10⁻¹⁶ Ω m² along b, 51.2 along c and 69.4 normal to the bc plane, with a harmonic mean of 45.5.", "The remaining notes are on the crystal's structure and ground state.", "The magnetic order is undecided, since the lowest states are too close to rank with confidence. DFT often gives a metal weak moments that the real one lacks, so this one's may not be real."]}, "run_times": {"this_property": ["r²SCAN+rVV10 single point with band energies, 8 runs (12 atoms, 288 k-points, spin-polarised): from 62 s (bands at 56 k-points) to 2.7 min (bands at 320 k-points) on 16 vCPUs (AMD EPYC), summing to 15 min.", "BoltzTraP2, band interpolation and Boltzmann transport, 4 runs (12 atoms, 16 bands): from 3 s (56 irreducible k-points) to 7 s (1,065 irreducible k-points) on 4 vCPUs (Intel Xeon), summing to 16 s.", "Together these used 3.9 vCPU-hours."]}}